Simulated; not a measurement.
{"formula": "Ca5Mo2N7", "space_group": "P-1", "property": "electric field gradients and quadrupole couplings", "method": {"name": "r²SCAN", "program": "dft", "known_error": "In our tests on 74 crystals, 83 quadrupole couplings of various elements lay typically 10% from the measured ones, and within 25% four times in five, though small ones can be far off."}, "notes": ["The gradients are for atoms at rest. Vzz is the tensor's principal value of largest size. A coupling is the size of eQVzz/h, for the isotope's tabulated quadrupole moment Q (Stone, IAEA, INDC(NDS)-0833, 2021). A site's number counts its element's sites in the structure's order.", "The remaining notes are on the crystal's structure and ground state.", "The gap in r²SCAN is typically 20 to 30% too narrow, by our tests."], "caution": "Some of these results are doubtful; see the notes after them.", "values": {"sites": {"Ca1": {"Vzz_1e21_V_per_m2": 4.64, "asymmetry": 0.73, "isotope": "43Ca", "quadrupole_coupling_size_MHz": 4.58, "highest_NQR_line_MHz": 0.926}, "Ca2": {"Vzz_1e21_V_per_m2": -0.49, "asymmetry": 0.48, "isotope": "43Ca", "quadrupole_coupling_size_MHz": 0.48, "highest_NQR_line_MHz": 0.101}, "Ca3": {"Vzz_1e21_V_per_m2": 2.0, "asymmetry": 0.62, "isotope": "43Ca", "quadrupole_coupling_size_MHz": 1.97, "highest_NQR_line_MHz": 0.405}, "Ca4": {"Vzz_1e21_V_per_m2": 3.24, "asymmetry": 0.93, "isotope": "43Ca", "quadrupole_coupling_size_MHz": 3.2, "highest_NQR_line_MHz": 0.621}, "Ca5": {"Vzz_1e21_V_per_m2": -4.28, "asymmetry": 0.56, "isotope": "43Ca", "quadrupole_coupling_size_MHz": 4.22, "highest_NQR_line_MHz": 0.876}, "Mo1": {"Vzz_1e21_V_per_m2": -12.9, "asymmetry": 0.58, "isotope": "95Mo", "quadrupole_coupling_size_MHz": 6.85, "highest_NQR_line_MHz": 1.94}, "Mo2": {"Vzz_1e21_V_per_m2": 2.82, "asymmetry": 0.27, "isotope": "95Mo", "quadrupole_coupling_size_MHz": 1.5, "highest_NQR_line_MHz": 0.444}, "N1": {"Vzz_1e21_V_per_m2": 2.01, "asymmetry": 0.98, "isotope": "14N", "quadrupole_coupling_size_MHz": 0.995, "highest_NQR_line_MHz": 0.991}, "N2": {"Vzz_1e21_V_per_m2": 3.5, "asymmetry": 0.6, "Vzz_axis": "at 90° to its shortest bond (to Mo)", "isotope": "14N", "quadrupole_coupling_size_MHz": 1.73, "highest_NQR_line_MHz": 1.56}, "N3": {"Vzz_1e21_V_per_m2": -1.02, "asymmetry": 0.88, "Vzz_axis": "at 16° to its shortest bond (to Mo)", "isotope": "14N", "quadrupole_coupling_size_MHz": 0.504, "highest_NQR_line_MHz": 0.489}, "N4": {"Vzz_1e21_V_per_m2": -1.53, "asymmetry": 0.77, "Vzz_axis": "towards a neighbouring Mo", "isotope": "14N", "quadrupole_coupling_size_MHz": 0.754, "highest_NQR_line_MHz": 0.711}, "N5": {"Vzz_1e21_V_per_m2": 3.34, "asymmetry": 0.92, "Vzz_axis": "at 89° to its shortest bond (to Mo)", "isotope": "14N", "quadrupole_coupling_size_MHz": 1.65, "highest_NQR_line_MHz": 1.62}, "N6": {"Vzz_1e21_V_per_m2": -2.15, "asymmetry": 0.5, "Vzz_axis": "towards a neighbouring Mo", "isotope": "14N", "quadrupole_coupling_size_MHz": 1.06, "highest_NQR_line_MHz": 0.932}, "N7": {"Vzz_1e21_V_per_m2": -1.74, "asymmetry": 0.46, "Vzz_axis": "towards a neighbouring Mo", "isotope": "14N", "quadrupole_coupling_size_MHz": 0.859, "highest_NQR_line_MHz": 0.744}}}, "structure": {"cell": {"a": 6.145, "b": 8.923, "c": 8.942, "alpha": 63.99, "beta": 84.44, "gamma": 88.69}, "sites": [["Ca", "2i", 0.0974, 0.2081, 0.4298], ["Ca", "2i", 0.2065, 0.4211, 0.6431], ["Ca", "2i", 0.2446, 0.0168, 0.043], ["Ca", "2i", 0.3291, 0.6003, 0.1837], ["Ca", "2i", 0.4027, 0.8483, 0.7467], ["Mo", "2i", 0.0846, 0.3509, 0.0253], ["Mo", "2i", 0.3756, 0.7874, 0.4211], ["N", "2i", 0.0129, 0.5497, 0.8165], ["N", "2i", 0.0916, 0.8197, 0.9591], ["N", "2i", 0.134, 0.6756, 0.4015], ["N", "2i", 0.2619, 0.9516, 0.4759], ["N", "2i", 0.3685, 0.291, 0.0296], ["N", "2i", 0.4569, 0.1226, 0.7834], ["N", "2i", 0.457, 0.3579, 0.4117]], "relaxed_in": "r²SCAN", "starting_structure": "a guess, made by putting other elements into another crystal's structure, and relaxing or resizing it with learned potentials"}, "ground_state": {"method": "r²SCAN", "program": "dft", "energy_above_hull_meV_per_atom": 11, "magnetic_order": "none"}, "notes_on_the_results": {"notes": ["By Löwdin's projections, N2's p orbital along the axis of Vzz holds 1.33 electrons, and the two across it 1.43 each on average; N5's p orbital along the axis of Vzz holds 1.32 electrons, and the two across it 1.42 each on average; N6's p orbital along the axis of Vzz holds 1.39 electrons, and the two across it 1.41 each on average. These counts move charge from anions to cations, so they compare only between sites with like neighbours, and to about 0.03 electron. In our tests an imbalance of under 0.2 electron followed the gradient poorly.", "Where the asymmetry is near 1, Vzz's sign and axis say little."]}, "run_times": {"this_property": ["r²SCAN single point with electric field gradients (28 atoms, 96 k-points): 17 s on 16 vCPUs (AMD EPYC).", "r²SCAN single point (28 atoms, 96 k-points): 28 s on 16 vCPUs (AMD EPYC).", "Together these used 12 vCPU-minutes."]}}